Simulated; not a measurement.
{"formula": "CaAuBi", "space_group": "R3m", "property": "relaxed structure and formation energy", "method": {"name": "r²SCAN+rVV10", "program": "our DFT code"}, "notes": ["A learned potential took the relaxation's first steps, and DFT finished it. No distortion of lower symmetry was looked for, except any that an order of spins or orbitals brings, so the crystal may be unstable against one.", "The values with spin–orbit coupling rest on a further run, with no atom moved. All the others leave it out. In our tests on six compounds, our DFT code and VASP differed by 0.01 eV per atom on average in the coupling's effect on the formation energy.", "The hull is built from a list of measured and predicted phases of these elements, in the same method. Most of those were relaxed by a learned potential and then loosely by DFT, which in a few left the potential's cell as it was.", "In our tests the cohesive energies of 22 transition metals missed by 0.4 eV per atom on average, and a compound carries its elements' errors in proportion.", "Without spin–orbit coupling, which lowers free atoms of Tl, Pb, Bi and Po, the cohesive energy is too high.", "The states at the Fermi level are averaged over about 0.1 eV.", "A label such as Ca1 counts that element's sites, in the structure's order.", "The formation energy is relative to fcc Ca, fcc Au and rhombohedral Bi."], "structure": {"cell": {"a": 4.762, "c": 24.781}, "sites": [["Ca", "3a", 0, 0, 0], ["Ca", "3a", 0, 0, 0.1665], ["Au", "3a", 0, 0, 0.2879], ["Au", "3a", 0, 0, 0.7643], ["Bi", "3a", 0, 0, 0.411], ["Bi", "3a", 0, 0, 0.5813]], "relaxed_in": "r²SCAN+rVV10", "before_relaxation": {"source": "a calculated one from the Alexandria database", "space_group": "R3m", "cell": {"a": 4.838, "c": 25.089}, "sites": [["Ca", "3a", 0, 0, 0], ["Ca", "3a", 0, 0, 0.1671], ["Au", "3a", 0, 0, 0.2886], ["Au", "3a", 0, 0, 0.7664], ["Bi", "3a", 0, 0, 0.4121], ["Bi", "3a", 0, 0, 0.5815]]}}, "values": {"formation_energy_eV_per_atom": -0.712, "energy_above_hull_meV_per_atom": 82, "cohesive_energy_eV_per_atom": 3.57, "band_gap_eV": 0.0, "states_at_fermi_level_per_eV_per_atom": 0.21, "unenhanced_sommerfeld_coefficient_mJ_per_K2_per_mol_of_atoms": 0.5, "density_g_per_cm3": 9.13, "volume_Å3_per_atom": 27.04, "magnetic_order": "none", "formation_energy_with_spin_orbit_eV_per_atom": -0.696, "band_gap_with_spin_orbit_eV": 0.0, "states_at_fermi_level_with_spin_orbit_per_eV_per_atom": 0.25, "dimensions_of_bonding": 3, "is_polar": true, "nearest_neighbours_Å": {"Au–Bi": 2.79, "Ca–Au": 2.97}, "neighbours": {"Ca1": "6 Au (3 at 2.97 and 3 at 3.66 Å) and 6 Bi (3 at 3.36 and 3 at 3.47 Å)", "Ca2": "4 Au (1 at 3.01 and 3 at 3.24 Å) and 6 Bi (3 at 3.41 and 3 at 3.52 Å)", "Au1": "4 Bi (3 at 2.92 and 1 at 3.05 Å) and 4 Ca (3 at 2.97 and 1 at 3.01 Å)", "Au2": "3 Bi at 2.79 Å and 6 Ca (3 at 3.24 and 3 at 3.66 Å)", "Bi1": "4 Au (3 at 2.79 and 1 at 3.05 Å) and 6 Ca (3 at 3.36 and 3 at 3.52 Å)", "Bi2": "3 Au at 2.92 Å and 6 Ca (3 at 3.41 and 3 at 3.47 Å)"}, "lowest_mixture_of_other_formulas": [{"formula": "Ca2Au2Bi", "space_group": "Cmmm", "share_of_atoms": 0.833, "formation_energy_eV_per_atom": -0.84, "structure_is_from": "OQMD"}, {"formula": "Bi", "share_of_atoms": 0.167}], "energy_above_that_mixture_meV_per_atom": -12}, "measured": ["Measured on CaBiAu (F-43m): volume 26.80 Å³/atom (diffraction)."], "repeats": [{"of": "relaxation and ground state", "report": ["VASP relaxed CaAuBi again in r²SCAN+rVV10, from our DFT code's structure but with its own starting spins, with VASP's own PAW files and energies of the elements. Our DFT code's values are in brackets.", "It has space group R3m, with a = 4.769 Å (4.762 Å), c = 24.746 Å (24.781 Å), and no atom shifted by more than 0.009 Å within the cell.", "Formation energy: −0.716 eV per atom (−0.712).", "Volume: 27.08 Å³ per atom (27.04).", "Gap: 0.00 eV (0.00)."], "run_times": {"this_calculation": ["The learned potential PET-OMat, finite-difference Hessian to precondition DFT's relaxation (6 atoms): 7 s on 4 vCPUs (AMD EPYC)."]}}], "notes_on_the_results": {"notes": ["The crystal lies 82 meV per atom above another structure of this formula, a measured one (COD 1510599) in space group F-43m. That structure has a formation energy of −0.794 eV per atom and 27.0 Å³ per atom, and is listed with 3 atoms in its primitive cell. On its own mesh of k-points, that structure's gap is zero in r²SCAN+rVV10.", "No lower state came from starting with parallel spins.", "Its electrons could fill whole bands, but these overlap the next by at least 0.80 eV."], "on_the_method": {"known_error": "On compounds with a large volume per atom in our tests, it missed measured formation enthalpies by 0.06 eV per atom and volumes by 1.7% on average. Its competing phases and elements may have used any of our builds. Put on one zero, their energies agreed within 0.13 meV per atom in nine of ten, but about one magnetic run in fifty ended in another state."}}, "run_times": {"relaxation_and_ground_state": ["The learned potential PET-MAD, first guess at the structure, which DFT may not use (6 atoms): 23 s on 4 vCPUs (AMD EPYC).", "Our DFT code, r²SCAN+rVV10 single point, 5 runs (6 atoms): from 14 s (64 k-points, spin-polarised) to 20 s (578 k-points) on 4 vCPUs (Intel Xeon), summing to 85 s.", "Our DFT code, r²SCAN+rVV10 relaxation (6 atoms, 256 k-points, 6 steps): 15 s on 16 vCPUs (Intel Xeon).", "Our DFT code, r²SCAN+rVV10 single point with band energies (6 atoms, 256 k-points, bands at 154 k-points): 12 s on 16 vCPUs (Intel Xeon).", "Our DFT code, r²SCAN+rVV10 single point with density of states (6 atoms, 108 k-points, 864-point k-mesh for the density of states): 21 s on 4 vCPUs (Intel Xeon).", "Our DFT code, r²SCAN+rVV10+SOC single point with density of states (6 atoms, 108 k-points, 864-point k-mesh for the density of states): 10 s on 16 vCPUs (AMD EPYC).", "Together these used 18 vCPU-minutes."]}}